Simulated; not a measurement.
{"material": "amorphous Hf₈₀Al₂₀ oxynitride with 50% N", "nominal_atomic_percent": {"Al": 7.94, "Hf": 31.75, "N": 30.16, "O": 30.16}, "how_its_cells_were_made": "The learned potential PET-MAD-S 1.6 cooled 6 melts of about 99 atoms (starting temperature 3900 to 4500 K) at 86 to 99 K/ps, with its pressure corrected to DFT's, to 45% of their starting temperature, and then to 300 K in a few ps. VASP, in r²SCAN+rVV10 without spin, then relaxed each glass's atoms and volume at 0 K. Springs kept the hot anions from pairing. So fast a quench leaves more disorder than a real glass has, and the composition may really crystallise or unmix.", "cell": "Number 1 of 6. One cell's values scatter about the glass's.", "atoms_in_the_cell": {"Al": 8, "Hf": 32, "N": 30, "O": 31}, "structure": {"method": "A learned potential's quench, last relaxed in r²SCAN+rVV10 by our DFT code.", "cubic_cell_side_angstrom": 10.843, "positions_angstrom": {"Al": [[7.58, 8.41, 6.82], [6.86, 8.92, 9.15], [4.31, 7.26, 4.25], [4.44, 5.42, 6.25], [10.83, 1.18, 6.29], [4.06, 7.56, 0.38], [6.21, 7.91, 1.68], [9.56, 2.19, 1.17]], "Hf": [[4.75, 3.29, 8.21], [0.01, 9.4, 7.99], [7.39, 2.52, 9.87], [1.73, 1.29, 3.24], [7.4, 5.52, 8.4], [0.75, 10.18, 0.68], [9.27, 7.73, 0.39], [4.34, 1.77, 4.9], [7.39, 4.07, 5.37], [8.26, 7.2, 3.64], [10.37, 1.77, 9.29], [7.84, 10.67, 0.93], [3.11, 9.6, 2.81], [1.38, 7.09, 10.33], [4.59, 0.12, 0.26], [2.29, 1.07, 8.03], [9.79, 10.8, 3.38], [2.27, 4.33, 4.85], [5.21, 0.1, 7.93], [4.42, 7.67, 8.08], [6.96, 5.2, 0.7], [10.56, 6.89, 6.08], [10.15, 4.72, 10.51], [0.96, 7.05, 2.71], [10.01, 3.89, 7.07], [6.6, 2.33, 2.38], [7.79, 0.9, 6.67], [2.46, 9.34, 5.89], [2.04, 4.71, 7.91], [6.44, 10.04, 4.17], [3.79, 4.97, 2.32], [2.29, 2.24, 0.02]], "N": [[3.5, 3.76, 6.42], [6.25, 4.31, 9.66], [6.5, 1.94, 8.07], [7.13, 9.98, 7.66], [2.71, 0.47, 1.34], [0.67, 2.47, 7.47], [1.15, 8.05, 6.91], [3.96, 1.14, 9.52], [2.98, 0.17, 4.4], [0.66, 5.55, 9.19], [2.96, 2.81, 3.68], [3.8, 5.7, 8.08], [8.93, 1.08, 10.5], [8.41, 1.25, 2.45], [10.25, 7.37, 4.08], [3.78, 9.59, 7.35], [0.08, 8.67, 9.97], [3.94, 5.44, 4.42], [6.29, 1.23, 0.57], [7.86, 6.87, 1.68], [6.58, 7.39, 8.13], [1.21, 10.71, 6.71], [8.8, 2.71, 5.97], [0.26, 2.96, 0.04], [0.74, 5.08, 6.18], [9.07, 3.58, 8.9], [10.81, 6.42, 0.94], [8.31, 3.65, 0.92], [7.16, 9.31, 2.44], [1.12, 0.46, 9.67]], "O": [[7.93, 5.33, 4.05], [8.45, 10.64, 4.92], [7.94, 9.08, 10.44], [2.53, 7.94, 3.95], [3.2, 7.94, 9.75], [4.51, 9.05, 1.3], [0.94, 10.02, 3.06], [6.08, 4.71, 6.81], [6.12, 2.95, 4.37], [5.12, 6.86, 2.67], [9.34, 8.26, 7.15], [1.67, 5.29, 3.09], [0.06, 1.14, 1.85], [5.95, 0.51, 5.76], [7.21, 8.18, 5.12], [3.18, 3.53, 1.06], [9.72, 9.57, 1.52], [8.76, 5.57, 6.75], [4.01, 1.52, 6.96], [5.72, 7.05, 0.13], [2.99, 6.31, 0.98], [8.51, 6.15, 10.02], [4.72, 9.03, 4.09], [0.05, 1.3, 4.52], [1.81, 8.53, 1.3], [2.76, 3.17, 9.03], [5.69, 4.17, 1.89], [5.37, 9.66, 9.67], [4.53, 7.25, 6.06], [9.66, 0.44, 7.53], [5.45, 0.82, 3.19]]}}, "density": {"method": "The volume that VASP's r²SCAN+rVV10 gave after the learned potential's quench.", "known_error": "It was 4% from the measured density (root mean square) in 45 oxide glasses and dense films.", "g_per_cm3": 8.91}, "thermal_conductivity": {"method": "Calculated by the harmonic theory of Allen and Feldman, in r²SCAN+rVV10 without spin, by our plane-wave PAW DFT code. That relaxed the cell's atoms again at its volume, to 0.003 eV/Å, and found its force constants by perturbation theory, at 500 eV and Γ. They were interpolated to 4×4×4 wavevectors, with the long-ranged forces of the Born charges. A mode's diffusivity sums its couplings to the others by the heat flux, and we gave that sum's delta function a Gaussian's standard deviation of 1.2 meV, which is four spacings of the lower half of the modes. The modes have Bose–Einstein statistics, and the structure is frozen at every temperature. Anharmonicity, the long free paths of sound waves, any electrons' heat and a film's interfaces are left out.", "known_error": "It usually reads low, and it failed its check on films. For about 55 bulk oxide glasses at room temperature, it gave a median 0.8 of the measured value, and 0.65 to 1.1 for eight in ten. About a quarter of those were measured as diffusivities, which we multiplied by our own heat capacities. For 19 oxide and nitride films the median was 0.8 too, but that range was 0.5 to 1.6, and it predicted the changes between one laboratory's films no better than assuming none. In–Zn and In–Ga–Zn oxides read 0.45 to 0.75, and no oxide of Hf or Zr could be checked. Other temperatures are nearly unchecked, and the cold values can be much lower still, as Si₃N₄'s was at 100 K.", "at_300_k_w_per_m_k": 0.78, "along_x_y_and_z_at_300_k_w_per_m_k": [0.792, 0.79, 0.758], "by_temperature_w_per_m_k": {"100 K": 0.381, "150 K": 0.52, "200 K": 0.632, "250 K": 0.717, "300 K": 0.78, "400 K": 0.861, "500 K": 0.907, "600 K": 0.935}}, "dielectric_response": {"method": "Perturbation theory in r²SCAN+rVV10 by our DFT code, on a shifted 2×2×2 mesh, with the ions' part from the harmonic modes at Γ. One soft mode can dominate that part in a cell.", "known_error": "These weren't themselves checked against measurements. In 356 oxide cells both constants were a median 2% above those of a method in VASP, whose static constant erred by about 25% against measured oxides. That one was 1.6 to 1.8 times too high for five of nine films with much La or Zr, and only 0.4 to 0.6 of the four highest measured constants, those of Nb₂O₅, SrTa₂O₆, LaLuO₃ and a bismuth borate.", "electronic_dielectric_constant": 5.55, "static_dielectric_constant": 22.7, "mean_born_charges_e": {"Al": 2.93, "Hf": 4.79, "N": -3.18, "O": -2.62}}, "run_times": ["r²SCAN+rVV10 relaxation, perturbation theory with a field and Allen–Feldman sums in our DFT code (101 atoms): 711 s on 16 vCPUs (AMD EPYC)."]}